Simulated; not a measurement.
{"material": "amorphous Si₇₇B₂₃ oxide", "family": "silicate glasses and oxynitrides", "design": {"base": "Si", "second": "B", "second_percent": 23, "third": null, "third_percent": 0, "fourth": null, "fourth_percent": 0, "nitrogen": 0}, "nominal_atomic_percent": {"B": 7.97, "O": 65.34, "Si": 26.69}, "method": "The learned potential PET-MAD-S 1.6 cooled 6 melts of about 100 atoms (starting temperature 4500 K) at 120 K/ps, with its pressure corrected to DFT's, to 45% of their starting temperature, and then to 300 K in a few ps. r²SCAN+rVV10 then relaxed each glass's atoms and volume at 0 K. Springs kept the hot anions from pairing. So fast a quench leaves more disorder than a real glass has, and the composition may really crystallise or unmix. VASP then calculated the cells in r²SCAN+rVV10 at one k-point, without spin. A cell counts as relaxed if no force is over 0.15 eV/Å. A learned potential proposes how the ions follow a strain or a field, and directions in which it slides are pinned. That can leave one cell's modulus a fifth too high. The moduli are Voigt's averages, an upper bound. Neighbours are counted within 1.32 times the cation's usual distance to its three nearest anions, and their means are over the cations. The mean bond length averages each kind of bond's median. The formation energy is from the elements' crystals and molecules, whose runs had their own cutoff and k-meshes, with no correction. The electrons' responses are plain r²SCAN's. The spectrum is of independent electrons on a finer mesh, with the empty bands raised by HSE06's shift. Tauc's line is fitted where α is 30,000 to 200,000 per cm, and no gap is given where it ends well below the cells' lowest transitions. The index is at 633 nm, from ε∞ in a finite field, with that spectrum's dispersion.", "check_against_measurements": {"summary": "Against measurements on dense films and bulk glasses of oxides and oxynitrides, this method's mean error, and its root-mean-square error in a change, were: density 1% low and 5% (45 cases); Young's modulus 18% low and 21% (29 cases); index 1% high and 3% (34 cases); dielectric constant κ 3% low and 37% (76 cases); Tauc gap 13% low and 23% (31 cases, and 1 with no value). Over amorphous materials of all sorts, they were 1% high and 2% for 50 bond lengths, and 1% high and 13% for 53 coordination numbers. No formation energy or thermal conductivity was compared.", "properties": {"density": {"bar": "met", "least_change_taken_as_resolved": "12%"}, "Young's modulus": {"bar": "missed, with an error in a change of 21% (23% among films), against a bar of 11% and 64% for predicting no change", "least_change_taken_as_resolved": "26%"}, "refractive index": {"bar": "missed, with an error in a change of 4.1% among films, against a bar of 3.5% and 19% for predicting no change", "least_change_taken_as_resolved": "7%"}, "dielectric constant κ": {"bar": "missed, with an error in a change of 37% (45% among films), against a bar of 15% and 90% for predicting no change", "least_change_taken_as_resolved": "45%"}, "Tauc gap": {"bar": "missed, with an error in a change of 23%, against a bar of 9% and 39% for predicting no change", "least_change_taken_as_resolved": "26%"}, "mean bond length": {"bar": "missed, with an error in a change of 2.7% among films, against a bar of 2% and 22% for predicting no change", "least_change_taken_as_resolved": "4%"}, "mean coordination number": {"bar": "missed, with an error in a change of 13% (15% among films), against a bar of 10% and 69% for predicting no change", "least_change_taken_as_resolved": "17%"}}}, "caution": "Some of these results are doubtful; see the notes after them.", "density_g_per_cm3": {"mean": 2.151, "standard_error": 0.029, "cells": 6}, "youngs_modulus_gpa": {"mean": 50.506, "standard_error": 2.13, "cells": 6}, "refractive_index": {"mean": 1.465, "standard_error": 0.008, "cells": 4}, "static_dielectric_constant": {"mean": 3.698, "standard_error": 0.072, "cells": 4}, "tauc_gap_ev": {"mean": 8.385, "standard_error": 0.028, "cells": 4}, "mean_coordination": {"mean": 3.756, "standard_error": 0.006, "cells": 6}, "mean_bond_length_angstrom": {"mean": 1.575, "standard_error": 0.001, "cells": 6}, "formation_energy_ev_per_atom": {"mean": -2.872, "standard_error": 0.005, "cells": 6}, "reuss_lower_bound_on_youngs_modulus_gpa": 37.093, "neighbours": {"B": {"O": {"number": 2.938, "median_distance_angstrom": 1.368}}, "O": {"B": {"number": 0.358, "median_distance_angstrom": 1.368}, "Si": {"number": 1.635, "median_distance_angstrom": 1.62}}, "Si": {"O": {"number": 4.0, "median_distance_angstrom": 1.62}}}, "spectrum": {"note": "Near and below the gap it includes the defect states that so fast a quench leaves.", "photon_energy_ev": [7.4, 7.9, 8.4, 8.9, 9.4, 9.9, 10.4, 10.9, 11.4], "epsilon_2": [0.002, 0.012, 0.042, 0.13, 0.422, 0.898, 1.398, 1.517, 1.796]}, "notes_on_the_results": {"known_limit": "Over the 6 cells of amorphous Si₇₇B₂₃ oxide, 3 of the 48 B atoms have only two neighbours. The learned potential's fast quench often leaves such atoms, so boron's coordination here, and the properties that depend on it, needn't be a real glass's.", "remarks": ["HSE06's highest filled and lowest empty levels at Γ, which may be a defect's, lie 7.27, 7.41, 7.21, 7.18 eV apart in the cells. It puts the six levels on each side of the gap 1.15 eV further apart, on average, than r²SCAN does.", "Tauc's line is fitted to the cells' mean r²SCAN spectrum of independent electrons, raised by that much, where α is 30,000 to 200,000 cm⁻¹. α first reaches 10,000 cm⁻¹ at 8.40 eV and 100,000 cm⁻¹ at 9.35 eV.", "The cells' own indices are 1.443, 1.468, 1.472, 1.479, and those cells' mean density is 2.166 g/cm³."]}, "run_times": ["melt and quench on the learned potential PET-MAD-S 1.6 (with VASP's single points, to correct its pressure), 5 runs (101 atoms): 4,156 to 7,493 s each on 4 vCPUs (AMD EPYC, Intel Xeon).", "r²SCAN+rVV10 relaxation in VASP, 6 runs (98 to 101 atoms): 208 to 460 s each on 16 vCPUs (AMD EPYC, Intel Xeon).", "r²SCAN response to a field in VASP, 4 runs (101 atoms): 721 to 2,018 s each on 16 vCPUs (AMD EPYC, Intel Xeon).", "r²SCAN response to a field in VASP (again, by damped steps, as the Born charges had missed their sum rule), 3 runs (101 atoms): 1,716 to 2,259 s each on 16 vCPUs (AMD EPYC).", "r²SCAN+rVV10 force constants in VASP, 4 runs (101 atoms): 496 to 609 s each on 16 vCPUs (AMD EPYC).", "r²SCAN+rVV10 elastic constants in VASP, 6 runs (98 to 101 atoms): 674 to 1,132 s each on 16 vCPUs (AMD EPYC, Intel Xeon).", "HSE06 levels in VASP, 4 runs (101 atoms): 117 to 190 s each on 16 vCPUs (AMD EPYC, Intel Xeon).", "r²SCAN optical spectrum in VASP, 4 runs (101 atoms): 394 to 609 s each on 16 vCPUs (AMD EPYC).", "melt and quench on the learned potential PET-MAD-S 1.6 (98 atoms): 6,412 s on 4 vCPUs (AMD EPYC)."]}